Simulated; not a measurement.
{"formula": "PdGa", "space_group": "P2_13", "property": "relaxed structure and ground state", "method": {"name": "revPBE", "program": "dft", "in_general": "The crystal is relaxed with density functional theory in a plane-wave PAW code, using revPBE, a GGA functional, with spin. DFT starts from a learned potential's guess (PET-MAD or PET-OMat) where that lies near the starting structure, and from the starting structure too where the guess goes far. A few collinear magnetic orders are tried wherever a moment survives, and the relaxation keeps the starting symmetry unless such an order lowers it. All this is at 0 K, for perfectly ordered crystals, without zero-point energy, spin–orbit coupling, a Hubbard U or long-range dispersion forces."}, "structure": {"cell": {"a": 4.993}, "sites": [["Pd", "4a", 0.3593, 0.3593, 0.3593], ["Ga", "4a", 0.6573, 0.6573, 0.6573]], "relaxed_in": "revPBE", "starting_structure": "a measured one from the Crystallography Open Database", "before_relaxation": {"space_group": "P2_13", "cell": {"a": 4.897}, "sites": [["Pd", "4a", 0.3576, 0.3576, 0.3576], ["Ga", "4a", 0.657, 0.657, 0.657]]}}, "values": {"volume_Å3_per_atom": 15.56, "density_g_per_cm3": 9.4, "formation_energy_eV_per_atom": -0.634, "band_gap_eV": 0.0, "magnetic_order": "none"}, "measured": ["Measured at 295 K: a = 4.897 Å (Armbrüster et al., Zeitschrift für Kristallographie - New Crystal Structures 225, 617, 2010; COD 8103055). The relaxed volume is 6.0% larger. In the measured cell, the relaxed fractional coordinates put every atom within 0.02 Å of its measured place."], "notes_on_the_results": {"notes": ["Relaxed PdGa: space group P2_13, 8 atoms in the primitive cell, 15.56 Å³ per atom, 9.40 g/cm³", "Neighbours: Pd has 7 Ga (1 at 2.58, 3 at 2.62 and 3 at 2.77 Å) and 6 Pd at 3.07 Å. Ga has 7 Pd (1 at 2.58, 3 at 2.62 and 3 at 2.77 Å) and 6 Ga at 3.09 Å.", "Formation energy: −0.634 eV per atom, from fcc Pd (space group Fm-3m, ferromagnetic in revPBE, unlike the real metal) and α-Ga (space group Cmce).", "Magnetism: no moments. No lower state came from starting with parallel spins.", "Band gap (revPBE): none, so it is a metal. Its electrons could fill whole bands, but these overlap the next by at least 1.49 eV. The density of states at the Fermi level, averaged over about 0.1 eV, is 0.29 per eV per atom."]}, "run_times": {"this_calculation": ["revPBE single point, 5 runs (8 atoms): from 3 s (250 k-points, light settings) to 13 s (250 k-points, spin-polarised, light settings) on 4 vCPUs (AMD EPYC), summing to 38 s.", "revPBE relaxation (8 atoms, 432 k-points, 6 steps): 44 s on 4 vCPUs (AMD EPYC).", "revPBE single point with band energies (8 atoms, 432 k-points, bands at 139 k-points): 18 s on 4 vCPUs (AMD EPYC).", "Together these used 6.7 vCPU-minutes."]}}